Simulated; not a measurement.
{"formula": "CaLa4Ag5", "space_group": "P4/mmm", "property": "optical response and colour of a metal", "method": {"name": "r²SCAN", "program": "dft", "known_error": "In our tests on 21 metals, its reflectance near 633 nm missed the measured one by 4 percentage points in the median, but by 19 to 28 in copper, TiN and AuAl₂, and in an earlier test by 38 in VN."}, "notes": ["The spectrum is that of independent particles, without local fields or spin–orbit coupling. The free electrons' damping isn't calculated, but taken as 0.1 eV. The transitions between bands are smeared by 0.1 eV, and their lifetimes, which would smooth peaks and dips, are left out.", "A reflectance is a flat surface's at normal incidence, and the colour is that of its mirror reflection in daylight. They and ε are means over polarisations. The film is free-standing and has that mean ε, and the sunlight is AM1.5G. The sphere is far smaller than the wavelength, and a value for a range is a mean over photon energy.", "r²SCAN puts the filled d bands of Ag too high, so any transitions from them begin too low, in a true metal by some tenths of an eV. r²SCAN misplaces the f levels of La, so the transitions from or to them are unreliable.", "The lowest plasmon is taken as the first energy at which ε₁ rises through zero with an ε₂ under 2, or under 5 if that zero is sharp. The strongest peak of energy loss can lie far higher. Over 8 eV ε₁ often grazes zero, so the plasmon can be many eV wide, and another zero could have counted. Its energy hasn't been tested against measurement."], "values": {"unscreened_plasma_energy_of_free_electrons_eV": 4.26, "least_unscreened_plasma_energy_over_polarisations_eV": 3.56, "polarisation_of_plasmon_and_onset": "across c", "lowest_plasmon_eV": 10.56, "interband_onset_eV": null, "reflectance_percent": {"450 nm": 44, "550 nm": 52, "633 nm": 52, "650 nm": 53}, "permittivity_at_633_nm": {"ε1": -3.7, "ε2": 11}, "interband_ε2": {"0.5 eV": 61, "0.75 eV": 39, "1 eV": 24, "1.25 eV": 18, "1.5 eV": 13, "2 eV": 11, "3 eV": 7.0, "5 eV": 5.2}, "plasmonic_quality_−ε1/ε2_at_633_nm": 0.35, "colour_CIELAB": {"L*": 77, "a*": -4, "b*": 7, "C*": 8}, "sunlight_absorbed_by_an_opaque_piece_percent": 40, "daylight_through_a_10_nm_film_percent": 38, "width_of_hyperbolic_range_eV": 0.0, "absorption_of_a_small_sphere_in_water_um2_per_um3": {"400 to 700 nm": 29, "700 to 1350 nm": 7.6}, "mean_interband_ε2_from_800_to_2500_nm": 29}, "structure": {"cell": {"a": 3.776, "c": 19.145}, "sites": [["Ca", "1a", 0, 0, 0], ["La", "2g", 0, 0, 0.196], ["La", "2g", 0, 0, 0.3992], ["Ag", "1d", 0.5, 0.5, 0.5], ["Ag", "2h", 0.5, 0.5, 0.0969], ["Ag", "2h", 0.5, 0.5, 0.2971]], "relaxed_in": "r²SCAN", "starting_structure": "a calculated one from the Alexandria database"}, "ground_state": {"method": "r²SCAN", "program": "dft", "energy_above_hull_meV_per_atom": 18, "magnetic_order": "none"}, "notes_on_the_results": {"notes": ["The free electrons' plasma energy is 4.26 eV (4.6 across c and 3.6 along c). The plasmon is given for light polarised across c, where the crystal conducts best. That polarisation's ε₁ first rises through zero at 3.72 eV, but with an ε₂ of 5.7 that is too damped to count as a plasmon. The lowest zero that is sharp, or has little loss, is the plasmon at 10.56 eV.", "For light polarised across c, the ε₂ of the transitions between bands is already over 1 at 0.3 eV, the lowest energy that is looked at, so no onset is given. A clear window, in which it stays under 1 just above the plasmon, is looked for only where the plasmon lies under 5 eV.", "The absorption of a small sphere of it in water has no strong, clear peak between 0.5 and 5 eV, but rises to 62 μm² per μm³ by 5 eV. The sphere's plasmon needs ε₁ near −3.5 and a small ε₂.", "From 4.13 eV to 4.62 eV, ε₁ is negative for one polarisation and positive for another, and that is the widest of several such stretches. But to count as hyperbolic it has to be larger in size than ε₂ in both, and no such range is 0.05 eV wide. Within that stretch it comes nearest at 4.15 eV, where ε is 0.27 + 6.2i across c and −0.32 + 7.1i along c."]}, "run_times": {"this_property": ["r²SCAN single point with independent-particle optics (10 atoms, 256 k-points, 128-point k-mesh for the optics, 206 bands, k·p interpolation between the k-points): 2.5 min on 4 vCPUs (AMD EPYC)."]}}